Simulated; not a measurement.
{"formula": "CaP4O11", "space_group": "Cmce", "property": "point defect", "of": {"defect": "Mg on Ca's site"}, "method": {"name": "HSE06 supercell at one k-point, with the atoms held where r²SCAN left them after a search in PBEsol, and corrected for its size", "program": "VASP 6.6.1, with our DFT code for the band gap and the permittivities, and pydefect 0.10.1 for the correction"}, "notes": ["Charges from +2 to −2 were calculated, in a supercell of 128 atoms whose images lie 12.2 Å apart. There, at one mean-value k-point, away from Γ, VASP relaxed 15 defect structures with PBEsol, and then, with r²SCAN, the best at each charge that the defect held. A relaxation stops, often at its first step in the second functional, once it is predicted to gain under 4 meV more in the first or 8 meV in the second, and that gain is counted. One that runs out of steps may have up to 50 meV left. The size correction (after Kumagai and Oba) uses a static permittivity of 3.9 to 5.7 by axis.", "An electron that might trap itself beside it wasn't sought.", "The remaining notes are on the crystal's structure and ground state.", "The gap in r²SCAN is typically 20 to 30% too narrow, by our tests."], "caution": "Some of these results are doubtful; see the notes after them.", "values": {"stable_charges": null, "transition_levels": null}, "structure": {"cell": {"a": 12.715, "b": 12.182, "c": 12.708}, "sites": [["Ca", "8f", 0, 0.2335, 0.0281], ["P", "8d", 0.1792, 0, 0], ["P", "8f", 0, 0.094, 0.2876], ["P", "16g", 0.1736, 0.0619, 0.6622], ["O", "8e", 0.25, 0.3905, 0.25], ["O", "8f", 0, 0.1339, 0.3969], ["O", "8f", 0, 0.1667, 0.1958], ["O", "16g", 0.0979, 0.0096, 0.2697], ["O", "16g", 0.1251, 0.1047, 0.9788], ["O", "16g", 0.1266, 0.1502, 0.601], ["O", "16g", 0.2386, 0.0238, 0.403]], "relaxed_in": "r²SCAN", "starting_structure": "a calculated one from the Materials Project"}, "ground_state": {"method": "r²SCAN", "program": "our DFT code", "energy_above_hull_meV_per_atom": 0, "magnetic_order": "none"}, "notes_on_the_results": {"notes": ["VASP then ran HSE06 on two of the defect's structures and on the perfect cell, with the atoms held. Those are the states that were stable in r²SCAN or might become so, and the hybrid hasn't tested any other charge. The valence-band top is the perfect cell's highest level, moved by r²SCAN's step from its k-point to the true top, and the gap of 7.4 eV is HSE06's by our DFT code.", "Its levels in HSE06 aren't settled, since the study in r²SCAN, with self-interaction taken out, traps a hole on it, and the hybrid binds it less than that study does, and by under 0.6 eV if at all, on a structure from that study.", "Counting from the valence-band top, the study from r²SCAN's energies, in the same gap, has (+1/0) at 1.52 eV. That study's energy at a charge of +1 isn't plain r²SCAN's, whose self-interaction tends to spread a carrier. The trapped hole's energy is taken from its orbital, as calculated in the same structure without that carrier. Not all of that study's levels are settled.", "These further numbers aren't settled. By HSE06's own states, at +1 and 0, (+1/0) lies 0.15 eV above the valence-band top."], "on_the_method": {"known_error": "This sort of defect wasn't checked systematically, but donors' levels deeper than 0.1 eV were 0.3 eV from measured ones on average, and anion vacancies' 0.5 eV."}}, "run_times": {"this_property": ["Our DFT code, r²SCAN single point (64 atoms, 16 k-points): 17 s on 16 vCPUs (Intel Xeon).", "Our DFT code, HSE06 single point with band energies (64 atoms, 8 k-points, bands at 1 k-point): 4.5 min on 32 vCPUs (Intel Xeon).", "Our DFT code, r²SCAN single point with band energies (64 atoms, 32 k-points, bands at 4 k-points): 11 s on 16 vCPUs (AMD EPYC).", "Our DFT code, r²SCAN DFPT Γ-point phonons, permittivity and Born charges with their ground state (64 atoms, 16 k-points, further k-points of its own for the field's response): 9.6 min on 16 vCPUs (Intel Xeon).", "pydefect, finite-size charge corrections, 22 runs: 2 to 5 s each on 4 vCPUs (AMD EPYC), summing to 66 s.", "Its runs, timed or not, include those on the perfect crystal, and the semilocal search for the defect's structures."]}}